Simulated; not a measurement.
{"material": "amorphous SiO₂/largely crystalline HfO₂ with an oxide layer of 75% Sn and 25% Tm", "family": "dipole layers between amorphous silica and largely crystalline hafnia", "design": {"dopant": "Sn", "codopant": "Tm", "share": 25}, "added_cations_1e14_per_cm2": {"Sn": 5.44, "Tm": 1.81}, "method": "Learned potentials made this structure. NEP89 quenched the two films, and PET-MAD relaxed them, and then, with every mass set to 25 u, melted the middle of the stack at 5000 K, held it at 3200 K for 4.5 ps, cooled it to 1400 K in 9 ps and then to 100 K, and relaxed it. r²SCAN in our DFT code at 500 eV (PAW, Γ point, dipole correction) then relaxed it for up to 12 steps, towards 0.12 eV/Å. Atoms tagged 0 stayed where the potentials put them, and those tagged 2 moved as one body. The undoped stacks' and crystalline oxides' values were calculated beforehand in our DFT code, with the same PAW files. A threshold shift is the vacuum step of a blank, which is the same stack with a layer of HfO₂, less this stack's. The learned potential is poor for open 4f shells, so it melted Lu in place of Tm, and only the DFT relaxation tells the two apart. There Tm is trivalent, with its 4f electrons held in the core, so their levels are left out of the gap.", "check_against_measurements": "This method missed its check: for six elements, differences between mean shifts were 0.32 V off, where 0.25 was allowed and predicting no change gives 0.44. That supports a large change's direction, and not its size. The other quantities are unchecked. No measured shift was compared for Sn. No measured shift was compared for Tm.", "limits": "There is no silicon channel, gate metal or fixed charge, and the layer was put at the interface by hand. The potentials have no explicit long-range electrostatics. PET-MAD's energies favour large dipoles more than r²SCAN's do, so it probably exaggerates differences between layers. The slab's free faces can set its gap. The melt's height is fixed by an assumed volume for each oxide, which the added thickness mostly repeats.", "note": "This is one small glass. Its step scatters from glass to glass by 0.6 to 1.2 V, depending on the layer, so only the mean of many is a prediction. A state's shares are as our DFT code divides it among the atoms, and another division would give other shares.", "caution": "Some of these results are doubtful; see the notes after them.", "zero_of_the_shifts": "The blank only adds HfO₂ to HfO₂, which should shift nothing, yet its vacuum step lies 0.26 ± 0.05 V from that of the stack with no layer, for an unknown cause. So the zero of these shifts is unsure by about that much, and those from the blank were mostly more negative than the measured ones. This layer's mean shift is negative from the blank and positive from the stack with no layer, so the calculation doesn't show which way it moves a threshold.", "threshold_shift_of_all_cells_V": {"mean": -0.07, "standard_error": 0.075, "cells": 117, "mean_from_the_stack_with_no_layer": 0.19}, "r2SCAN": {"vacuum_step_hafnia_less_silica_eV": -1.599, "slab_gap_eV": 2.808, "highest_filled_state_shares": {"Si": 0.03, "O": 0.96, "Hf": 0.0, "Sn": 0.0, "Tm": 0.01}, "lowest_empty_state_shares": {"Si": 0.01, "O": 0.57, "Hf": 0.03, "Sn": 0.39, "Tm": 0.0}, "threshold_shift_V": 0.351, "largest_force_left_eV_per_angstrom": 0.495, "dopants": {"Sn": {"effective_coordination_number": 4.91, "oxygen_bond_angstrom": 2.014, "share_of_its_oxygens_on_Si": 0.32, "share_of_its_oxygens_on_Hf": 0.68}, "Tm": {"effective_coordination_number": 4.97, "oxygen_bond_angstrom": 2.196, "share_of_its_oxygens_on_Si": 0.36, "share_of_its_oxygens_on_Hf": 0.64}}, "Si_O_Si_bridges": 42, "oxygens_on_one_Si": 12, "O_O_bonds": 0}, "structure_from_the_learned_potentials": {"cell_angstrom": [10.5, 10.5, 29.0], "elements": "Si O O O O O O Si O Si O O Si O Si Si O O O O O O O Si O Si Si Si O Si O O Si O Si O O O Si Si O O O O O O Si Si O O O O O O Si Si O O O O O Si Si O O O O Si O Si O Si Hf O O Hf O O Hf Hf Hf O O Hf O O Hf O O O O O O Hf Hf O O Hf O O O O O O O O Hf O O Hf O O Hf Hf O O Hf O O O O O O Hf O Hf O O O Hf O O O Hf Hf Hf Hf O O O O O Hf Hf Sn O Sn O Tm Sn O O O O O O O O O O O O Sn Sn Tm O Sn", "tags": "11101010101011101001100101010110001111101001011000011100110100110100000121111222111222112121221211121112111222122122121122212111121221212121222211111111111111111111111", "positions_angstrom": [[7.099, 3.579, 11.705], [0.828, 2.407, 9.249], [9.185, 9.703, 13.683], [4.388, 4.452, 5.995], [5.391, 2.259, 17.186], [7.135, 4.186, 5.928], [3.076, 2.458, 12.277], [8.097, 5.47, 6.303], [5.824, 2.586, 11.689], [2.338, 1.19, 5.739], [6.432, 1.152, 9.709], [5.652, 2.505, 7.372], [5.326, 7.85, 9.578], [6.732, 8.718, 9.868], [1.74, 3.204, 12.818], [0.326, 8.301, 8.364], [8.238, 7.939, 11.804], [5.387, 7.601, 7.973], [7.51, 8.94, 6.906], [6.962, 0.212, 12.167], [0.185, 6.722, 12.804], [2.685, 3.723, 7.707], [7.8, 0.941, 7.496], [2.56, 8.263, 10.609], [9.202, 10.196, 5.351], [5.948, 1.032, 11.245], [0.176, 9.542, 5.682], [1.725, 6.33, 12.586], [9.549, 5.746, 5.602], [3.201, 1.39, 11.052], [7.749, 6.372, 9.933], [5.148, 8.707, 5.711], [6.307, 1.23, 8.144], [0.181, 9.492, 7.296], [0.48, 1.654, 10.653], [8.333, 2.885, 12.493], [9.426, 8.291, 9.262], [3.931, 8.639, 9.84], [7.375, 5.082, 9.054], [5.132, 10.328, 5.967], [0.521, 2.775, 11.841], [1.743, 5.409, 5.767], [5.978, 4.854, 8.209], [4.93, 8.182, 13.22], [0.517, 6.892, 7.574], [3.42, 2.063, 9.567], [0.051, 2.575, 15.177], [0.481, 6.482, 6.0], [0.49, 7.967, 5.214], [2.345, 2.781, 5.282], [3.814, 0.568, 5.422], [5.29, 6.62, 10.592], [1.449, 8.611, 9.474], [2.241, 6.73, 11.089], [2.765, 4.144, 6.137], [6.256, 7.944, 6.642], [7.503, 3.894, 10.145], [2.75, 9.712, 18.105], [8.501, 5.274, 7.879], [1.76, 0.664, 10.924], [6.557, 0.323, 5.304], [7.849, 10.387, 6.235], [3.388, 8.48, 13.432], [9.631, 0.814, 10.849], [1.267, 0.123, 5.11], [1.961, 4.768, 12.755], [5.297, 0.058, 7.593], [2.272, 2.344, 8.452], [1.971, 1.234, 7.323], [5.749, 4.013, 6.818], [7.004, 6.656, 6.023], [8.145, 7.925, 10.166], [9.99, 2.281, 23.455], [0.176, 2.704, 18.838], [8.378, 4.153, 20.166], [7.676, 4.398, 14.67], [7.722, 0.586, 20.311], [3.592, 4.03, 23.882], [2.15, 7.529, 22.36], [4.74, 5.778, 23.448], [6.512, 0.455, 17.811], [4.641, 7.132, 16.249], [4.992, 0.501, 19.446], [9.988, 5.78, 23.464], [5.99, 5.779, 21.863], [6.032, 0.528, 23.829], [8.997, 2.206, 19.848], [1.615, 4.509, 16.495], [8.84, 7.532, 23.89], [0.347, 1.533, 16.435], [8.844, 0.537, 23.89], [2.411, 0.517, 20.246], [8.841, 4.029, 23.885], [4.739, 9.276, 23.454], [3.774, 9.292, 19.825], [0.74, 9.274, 21.878], [1.992, 7.373, 16.65], [9.041, 6.039, 19.621], [10.126, 0.402, 19.619], [0.783, 4.032, 23.828], [3.416, 5.377, 18.207], [7.93, 0.347, 16.35], [7.663, 2.312, 18.361], [3.268, 9.277, 22.066], [9.75, 8.147, 15.594], [0.22, 9.645, 17.338], [8.794, 9.315, 19.876], [8.519, 2.282, 22.066], [0.784, 0.531, 23.828], [7.405, 7.531, 22.357], [7.543, 9.238, 18.357], [3.592, 7.529, 23.881], [9.991, 9.28, 23.465], [0.071, 7.551, 17.421], [8.518, 9.283, 22.079], [3.264, 5.779, 22.065], [1.15, 0.763, 18.366], [0.746, 2.28, 21.873], [2.909, 7.487, 20.333], [2.664, 2.222, 18.231], [0.738, 5.784, 21.876], [3.27, 2.278, 22.072], [6.033, 4.036, 23.829], [3.835, 2.182, 19.837], [3.592, 0.527, 23.885], [1.587, 4.137, 18.446], [0.332, 5.668, 18.73], [5.098, 3.716, 19.638], [7.848, 7.522, 20.353], [7.406, 0.532, 22.362], [8.658, 6.645, 17.756], [8.517, 5.782, 22.075], [6.032, 7.525, 23.824], [9.621, 10.308, 15.707], [7.403, 4.032, 22.356], [4.377, 5.963, 19.809], [4.739, 2.279, 23.461], [3.051, 9.465, 14.691], [5.993, 2.285, 21.878], [10.218, 7.995, 19.376], [0.782, 7.531, 23.838], [5.993, 9.275, 21.871], [2.154, 4.028, 22.356], [2.155, 0.528, 22.357], [4.732, 2.488, 15.22], [2.566, 3.958, 20.286], [9.238, 7.711, 13.648], [6.918, 4.891, 16.43], [6.315, 6.908, 12.404], [3.166, 5.708, 16.162], [9.77, 1.403, 14.294], [9.516, 3.804, 15.256], [6.618, 2.758, 14.645], [6.264, 5.74, 18.858], [5.338, 9.699, 16.831], [4.451, 0.435, 11.358], [4.294, 4.437, 15.18], [2.647, 7.007, 13.772], [2.582, 8.989, 12.087], [6.748, 4.829, 12.659], [4.99, 7.86, 19.063], [7.782, 6.513, 14.198], [6.384, 3.862, 18.058], [3.564, 8.822, 16.488], [6.539, 7.4, 17.517], [1.428, 2.799, 14.345], [8.738, 0.917, 12.626]]}, "structure_after_r2SCAN": {"cell_angstrom": [10.5, 10.5, 29.0], "elements": "Si O O O O O O Si O Si O O Si O Si Si O O O O O O O Si O Si Si Si O Si O O Si O Si O O O Si Si O O O O O O Si Si O O O O O O Si Si O O O O O Si Si O O O O Si O Si O Si Hf O O Hf O O Hf Hf Hf O O Hf O O Hf O O O O O O Hf Hf O O Hf O O O O O O O O Hf O O Hf O O Hf Hf O O Hf O O O O O O Hf O Hf O O O Hf O O O Hf Hf Hf Hf O O O O O Hf Hf Sn O Sn O Tm Sn O O O O O O O O O O O O Sn Sn Tm O Sn", "tags": "11101010101011101001100101010110001111101001011000011100110100110100000121111222111222112121221211121112111222122122121122212111121221212121222211111111111111111111111", "positions_angstrom": [[7.118, 3.689, 11.652], [0.854, 2.488, 9.256], [9.148, 9.878, 13.656], [4.388, 4.452, 5.995], [5.41, 2.687, 17.384], [7.135, 4.186, 5.928], [3.185, 2.703, 12.142], [8.097, 5.47, 6.303], [5.876, 2.681, 11.638], [2.338, 1.19, 5.739], [6.426, 1.158, 9.71], [5.652, 2.505, 7.372], [5.296, 7.901, 9.557], [6.709, 8.739, 9.912], [1.876, 3.407, 12.761], [0.326, 8.301, 8.364], [8.33, 8.032, 11.757], [5.387, 7.601, 7.973], [7.51, 8.94, 6.906], [6.99, 0.337, 12.179], [0.269, 6.924, 12.843], [2.685, 3.723, 7.707], [7.8, 0.941, 7.496], [2.579, 8.373, 10.569], [9.202, 10.196, 5.351], [5.955, 1.114, 11.245], [0.176, 9.542, 5.682], [1.795, 6.52, 12.596], [9.549, 5.746, 5.602], [3.234, 1.503, 11.048], [7.693, 6.417, 9.936], [5.148, 8.707, 5.711], [6.307, 1.23, 8.144], [0.181, 9.492, 7.296], [0.515, 1.84, 10.701], [8.367, 3.098, 12.541], [9.413, 8.293, 9.22], [3.938, 8.759, 9.792], [7.373, 5.115, 9.034], [5.132, 10.328, 5.967], [0.599, 3.018, 11.832], [1.743, 5.409, 5.767], [5.978, 4.854, 8.209], [4.984, 8.386, 13.104], [0.517, 6.892, 7.574], [3.451, 2.024, 9.516], [0.212, 2.738, 15.016], [0.481, 6.482, 6.0], [0.49, 7.967, 5.214], [2.345, 2.781, 5.282], [3.814, 0.568, 5.422], [5.206, 6.689, 10.588], [1.431, 8.672, 9.471], [2.305, 6.851, 11.093], [2.765, 4.144, 6.137], [6.256, 7.944, 6.642], [7.577, 3.934, 10.116], [2.847, 10.168, 17.91], [8.501, 5.274, 7.879], [1.76, 0.83, 11.036], [6.557, 0.323, 5.304], [7.849, 10.387, 6.235], [3.462, 8.729, 13.35], [9.641, 1.04, 10.867], [1.267, 0.123, 5.11], [2.036, 4.976, 12.807], [5.297, 0.058, 7.593], [2.272, 2.344, 8.452], [1.971, 1.234, 7.323], [5.749, 4.013, 6.818], [7.004, 6.656, 6.023], [8.146, 7.965, 10.13], [9.96, 2.706, 23.197], [0.251, 3.104, 18.647], [8.233, 4.556, 19.842], [7.902, 4.515, 14.4], [7.759, 0.973, 20.022], [3.562, 4.455, 23.624], [2.12, 7.954, 22.102], [4.71, 6.203, 23.19], [6.685, 0.83, 17.815], [4.731, 7.521, 16.072], [5.051, 0.9, 19.325], [9.958, 6.205, 23.206], [5.96, 6.204, 21.605], [6.002, 0.953, 23.571], [9.15, 2.56, 19.688], [1.577, 5.056, 16.226], [8.81, 7.956, 23.632], [0.434, 1.773, 16.322], [8.814, 0.962, 23.632], [2.458, 0.978, 20.012], [8.811, 4.454, 23.627], [4.709, 9.701, 23.196], [3.83, 9.694, 19.663], [0.71, 9.699, 21.62], [2.09, 7.857, 16.547], [9.186, 6.473, 19.542], [10.222, 0.808, 19.489], [0.753, 4.457, 23.57], [3.466, 5.723, 17.91], [7.998, 0.723, 16.221], [7.866, 2.657, 18.142], [3.238, 9.702, 21.808], [9.788, 8.385, 15.523], [0.222, 9.933, 17.297], [8.945, 9.692, 19.718], [8.489, 2.707, 21.808], [0.754, 0.955, 23.57], [7.375, 7.956, 22.099], [7.727, 9.622, 18.18], [3.562, 7.953, 23.623], [9.961, 9.705, 23.208], [0.174, 7.843, 17.306], [8.488, 9.708, 21.821], [3.234, 6.204, 21.807], [1.249, 1.119, 18.193], [0.716, 2.704, 21.615], [2.871, 7.904, 20.075], [2.723, 2.636, 17.964], [0.708, 6.208, 21.619], [3.241, 2.702, 21.814], [6.003, 4.46, 23.571], [3.917, 2.61, 19.561], [3.562, 0.952, 23.627], [1.65, 4.522, 18.148], [0.411, 6.029, 18.559], [5.173, 4.195, 19.602], [7.874, 7.936, 20.112], [7.376, 0.957, 22.104], [8.681, 6.936, 17.677], [8.487, 6.207, 21.818], [6.002, 7.95, 23.566], [9.656, 10.554, 15.634], [7.373, 4.457, 22.099], [4.318, 6.32, 19.58], [4.709, 2.704, 23.203], [3.159, 9.783, 14.55], [5.963, 2.71, 21.62], [10.302, 8.292, 19.291], [0.752, 7.956, 23.58], [5.963, 9.7, 21.614], [2.124, 4.453, 22.098], [2.125, 0.953, 22.1], [5.3, 3.515, 15.604], [2.615, 4.421, 20.009], [9.285, 7.9, 13.601], [6.845, 4.761, 16.204], [6.344, 7.056, 12.302], [3.157, 6.214, 15.893], [9.938, 1.557, 14.158], [9.687, 3.979, 15.051], [6.662, 2.874, 14.417], [6.177, 6.176, 18.569], [5.493, 10.054, 16.792], [4.46, 0.537, 11.422], [4.127, 4.825, 14.831], [2.727, 7.238, 13.787], [2.58, 9.129, 12.031], [6.774, 4.967, 12.567], [5.014, 8.272, 18.915], [7.914, 6.59, 14.138], [6.717, 4.303, 18.271], [3.712, 9.239, 16.363], [6.589, 7.908, 17.419], [1.631, 2.921, 14.281], [8.737, 1.082, 12.61]]}, "notes_on_the_results": {"known_limit": "Where our DFT code holds a lanthanide's 4f shell in the core, it uses pslibrary's PAW files with an added f projector. That projector was set by agreement with VASP, so a repeat in VASP isn't wholly independent. "}, "run_times": ["melt and quench of 2 cells with the learned potential PET-MAD, 64 runs (167 atoms): 2,134 to 5,450 s each on 4 vCPUs (AMD EPYC, Intel Xeon).", "r²SCAN relaxation in our DFT code, 127 runs (167 atoms): 148 to 1,973 s each on 16 vCPUs (AMD EPYC, Intel Xeon).", "HSE06 single point in our DFT code, 4 runs (167 atoms): 492 to 807 s each on 16 vCPUs (AMD EPYC)."]}